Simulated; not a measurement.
{"property": "energy of a planar fault", "host": "GaSb", "host_structure": "zinc-blende", "fault": "antiphase boundary on (1 1 0)", "condition": "+2% of biaxial strain", "series": ["The antiphase boundary on (1 1 0) in zinc-blende GaSb, by biaxial strain"], "definition": "The energy is the excess over the perfect crystal, for each unit of the fault's area. The two elements change places across the boundary, so that as built like atoms bond, as many of each. The strain lies in the fault's plane, and the crystal is free along the normal.", "method": "r²SCAN, with plane waves and PAW, in a periodic cell of 56 atoms with no vacuum, and two boundaries in its 60 Å. Its structure was searched for in the unstrained neutral crystal. The learned potential PET-MAD relaxed 4 shaken starts, and 4 in cells doubled in the plane. r²SCAN relaxed the ideal structure, the potential's lowest and a shake of the best, with the atoms and the cell's third vector free. No atom was added or removed. The best was then shaken and relaxed again with the biaxial strain, so a quite different form that this favours would be missed. The plane waves faded out smoothly about a cutoff of 360 eV, with Gaussian smearing of 0.01 eV, and energies are taken to zero width. It was relaxed on 6×5×1 k-points, and its energy is on 11×8×1. The DFT code's search for lower electronic states ran on each final structure, and included magnetic ones. HSE06, PBEsol and LDA repeated it as single points on r²SCAN's structures, at 300, 300 and 300 eV. The structures were scaled by 0.997 for PBEsol and 0.986 for LDA, which brings the pure host to that functional's own volume. HSE06 took the coarser mesh, and its energies add r²SCAN's change from that to the finer one. TASK gave band edges alone. There is no spin–orbit coupling, and no vibration or temperature. Neighbours are listed out to 3.24 Å, or to 1.22 times the nearest one's distance if that is more.", "known_errors": "Boundaries of this sort haven't been checked against measurements. Cells half as long again moved 14 faults' energies by 1.2 mJ/m² (0.5%) on average, and at most by 9 (2.5%). A search with about three times the starts changed none of 19 boundaries drawn at random. The effect of strain or of carriers hasn't been checked against measurements.", "doubts": ["Some of these results are doubtful; see the notes after them."], "fault_energy_mJ_per_m2": {"r2SCAN": 182, "HSE06": 197, "PBEsol": 158, "LDA": 163}, "agreement": "The methods agree on the sign. They span 39, or 22% of their mean size.", "band_edges": {"about": "These are one-electron levels of the repeated cell, with no exciton. Each shift is from the perfect crystal's edge, aligned by the atoms' potentials midway between faults, and a narrowing over the gap means that the bands overlap. r²SCAN looked for the edges at the crystal's valleys and along lines of the plane's zone, and the other functionals took its best k-points, which are in the cell's first two reciprocal vectors. A share is a level's within 4 Å of a fault's middle, where 29% of the atoms lie. A level that the fault binds weakly or repels depends on the faults' spacing. A shift away from the gap comes from the repetition, and a lone fault has none. Against 12 measured falls of an exciton's energy at stacking faults, HSE06's narrowing had a median error of 23% (0.03 eV). It was within 15% for six of seven faults in 4H-SiC and 78% too large for the (4,1) fault, and 31 to 52% too small in GaN, ZnO and GaAs. Other boundaries' levels weren't checked. Cells half as long again moved five narrowings by 0.02 eV (14%) on average, and more than doubled 3C-SiC's, which is polar.", "HSE06": {"perfect_gap_eV": 0.364, "narrowing_eV": 0.132, "last_filled_level": {"shift_eV": 0.13, "share_near_a_fault": 0.36, "k_in_the_plane": [0.0, 0.0]}, "first_empty_level": {"shift_eV": -0.002, "share_near_a_fault": 0.29, "k_in_the_plane": [0.0, 0.0]}}, "r2SCAN": {"perfect_gap_eV": 0.056, "narrowing_eV": 0.053, "last_filled_level": {"shift_eV": 0.117, "share_near_a_fault": 0.35, "k_in_the_plane": [0.025, 0.0]}, "first_empty_level": {"shift_eV": 0.063, "share_near_a_fault": 0.33, "k_in_the_plane": [0.0, 0.0]}}, "TASK": {"perfect_gap_eV": 0.465, "narrowing_eV": 0.152, "last_filled_level": {"shift_eV": 0.148, "share_near_a_fault": 0.36, "k_in_the_plane": [0.0, 0.0]}, "first_empty_level": {"shift_eV": -0.004, "share_near_a_fault": 0.28, "k_in_the_plane": [0.0, 0.0]}}, "agreement_on_the_narrowing": "The methods agree on the sign. They span 0.099, or 88% of their mean size."}, "at_the_fault_r2SCAN": {"energy_for_each_cell_of_the_plane_meV": 313.9, "area_of_that_cell_ang2": 27.67, "on_the_coarser_mesh_mJ_per_m2": 180, "expansion_along_the_normal_ang": 0.019, "nearest_inequivalent_atoms": [{"element": "Ga", "height_ang": -5.38, "neighbours_ang": "2 Sb at 2.668, 2 Sb at 2.695", "bader_charge_e": 0.38}, {"element": "Sb", "height_ang": -5.38, "neighbours_ang": "2 Ga at 2.673, 2 Ga at 2.695", "bader_charge_e": -0.38}, {"element": "Ga", "height_ang": -3.25, "neighbours_ang": "1 Sb at 2.674, 1 Sb at 2.685, 2 Sb at 2.691", "bader_charge_e": 0.38}, {"element": "Sb", "height_ang": -3.22, "neighbours_ang": "1 Ga at 2.667, 1 Ga at 2.683, 2 Ga at 2.691", "bader_charge_e": -0.39}, {"element": "Sb", "height_ang": -1.15, "neighbours_ang": "1 Ga at 2.685, 2 Ga at 2.712, 1 Sb at 2.846", "bader_charge_e": -0.27}, {"element": "Ga", "height_ang": -0.98, "neighbours_ang": "1 Ga at 2.453, 1 Sb at 2.683, 2 Sb at 2.712", "bader_charge_e": 0.28}]}, "perfect_crystal_r2SCAN": {"space_group": "F-43m (216)", "unstrained_cell_to_which_the_indices_refer": {"a_ang": 6.132, "b_ang": 6.132, "c_ang": 6.132, "alpha": 90.0, "beta": 90.0, "gamma": 90.0}, "bulk_modulus_at_fixed_shape_and_sites_GPa": 54, "unstrained_gap_eV": 0.42, "stress_xx_yy_zz_GPa_tension_positive": [2.5, 2.0, 0.0], "atoms": [{"element": "Ga", "neighbours_ang": "2 Sb at 2.670, 2 Sb at 2.696", "bader_charge_e": 0.38}, {"element": "Sb", "neighbours_ang": "2 Ga at 2.670, 2 Ga at 2.696", "bader_charge_e": -0.38}]}, "structure_r2SCAN": {"space_group": "Pnnm (58)", "cell_ang": [[4.423, 0.0, 0.0], [0.0, 6.255, 0.0], [0.0, 0.0, 60.181]], "atoms_ang": ["Ga 2.212 3.164 1.059", "Sb 0.000 4.704 1.062", "Ga 0.000 0.036 3.210", "Sb 2.212 1.577 3.207", "Ga 2.212 3.164 5.355", "Sb 0.000 4.704 5.358", "Ga 0.000 0.037 7.506", "Sb 2.212 1.577 7.503", "Ga 2.212 3.164 9.650", "Sb 0.000 4.704 9.656", "Ga 0.000 0.063 11.787", "Sb 2.212 1.597 11.809", "Ga 2.212 3.075 14.048", "Sb 0.000 4.636 13.879", "Sb 0.000 0.050 16.185", "Ga 2.212 1.611 16.015", "Sb 2.212 3.089 18.254", "Ga 0.000 4.622 18.277", "Sb 0.000 -0.018 20.408", "Ga 2.212 1.522 20.413", "Sb 2.212 3.109 22.560", "Ga 0.000 4.648 22.558", "Sb 0.000 -0.018 24.705", "Ga 2.212 1.522 24.708", "Sb 2.212 3.109 26.856", "Ga 0.000 4.649 26.854", "Sb 0.000 -0.018 29.002", "Ga 2.212 1.522 29.004", "Sb 2.212 3.109 31.152", "Ga 0.000 4.650 31.150", "Sb 0.000 -0.018 33.298", "Ga 2.212 1.522 33.300", "Sb 2.212 3.109 35.449", "Ga 0.000 4.650 35.445", "Sb 0.000 -0.019 37.593", "Ga 2.212 1.521 37.596", "Sb 2.212 3.110 39.746", "Ga 0.000 4.650 39.741", "Sb 0.000 -0.039 41.899", "Ga 2.212 1.495 41.877", "Sb 2.212 3.177 43.969", "Ga 0.000 4.738 44.139", "Ga 0.000 -0.052 46.106", "Sb 2.212 1.509 46.275", "Ga 2.212 3.191 48.367", "Sb 0.000 4.724 48.345", "Ga 0.000 0.036 50.504", "Sb 2.212 1.576 50.498", "Ga 2.212 3.165 52.648", "Sb 0.000 4.705 52.651", "Ga 0.000 0.036 54.799", "Sb 2.212 1.576 54.796", "Ga 2.212 3.164 56.944", "Sb 0.000 4.704 56.947", "Ga 0.000 0.036 59.095", "Sb 2.212 1.576 59.092"]}, "notes_on_the_results": {"doubts": ["In HSE06 the DFT code warned of gap_may_close. That is a numerical caution on a cell with little or no gap, and not a finding."]}, "run_times": ["r²SCAN relaxation of the perfect crystal, in the DFT code (2 atoms): 9 s on 8 vCPUs (AMD EPYC).", "a search of a boundary's structures on the learned potential PET-MAD (56 atoms): 41 s on 16 vCPUs (AMD EPYC).", "r²SCAN relaxation of a fault, with single points of it and of the perfect crystal, in the DFT code (56 atoms): 1,504 s on 16 vCPUs (Intel Xeon).", "r²SCAN relaxation of a fault under its strain or carriers, with single points of it and of the perfect crystal, in the DFT code (56 atoms): 882 s on 16 vCPUs (Intel Xeon).", "HSE06 single points on r²SCAN's structures, in the DFT code (56 atoms): 1,875 s on 16 vCPUs (Intel Xeon).", "PBEsol search for the perfect crystal's volume, in the DFT code (2 atoms): 5 s on 8 vCPUs (AMD EPYC).", "PBEsol single points on r²SCAN's structures, in the DFT code (56 atoms): 227 s on 16 vCPUs (Intel Xeon).", "LDA search for the perfect crystal's volume, in the DFT code (2 atoms): 4 s on 8 vCPUs (AMD EPYC).", "LDA single points on r²SCAN's structures, in the DFT code (56 atoms): 303 s on 16 vCPUs (Intel Xeon).", "TASK single points on r²SCAN's structures, in the DFT code (56 atoms): 485 s on 16 vCPUs (AMD EPYC)."]}